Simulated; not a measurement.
{"formula": "ScNiCuSi2", "space_group": "I-4m2", "property": "orbital make-up of the electronic states", "method": {"name": "r²SCAN, with Löwdin's projections of the states", "program": "our DFT code", "known_error": "In our tests on 61 crystals, our DFT code and VASP agreed within 0.05 eV on a centre and 1 point on a share nine times in ten, but another choice of orbitals often changes a share by 10 to 60% of itself, and typically moves a centre by 0.1 eV, or by 0.3 for an early metal's d and 0.7 for a metal's p."}, "notes": ["Our DFT code projects the states on free atoms' orbitals, made orthogonal by Löwdin's method, and our own script averages over energy, so counts and shares are approximate.", "A shell's centre is the mean energy of the middle 80% of its filled states, over all its element's atoms, and its marks are the means around their 10% and 90% points. Its count includes its share of the bonds, so a formally empty shell has one too.", "Energies are from the Fermi level, and states are counted down to −12 eV, or −17 for Sc 3d and Si 3p. A shell may have gaps between its marks, so its centre is a mean and needn't be a level. Weight in a distant band can pull a mark far out, and the centre too.", "Densities of states are of both spins, and are converged to about 5%, except beside narrow peaks and in dips. Those at the Fermi level are averaged over about 0.1 eV, so beside a steep edge they take in its tail.", "The rest of the states lies in shells that aren't named, such as most elements' outer s, or in no orbital, as between the atoms. Most metals' empty p shells aren't projected on, so their neighbours' counts and shares take in part of that weight.", "The d shell of Sc is wide enough to take in part of the neighbours' states, so its weight in the filled states and at the Fermi level can be too high."], "values": {"filled_shells": {"Sc 3d": {"electrons_per_atom": 1.9, "centre_eV": -2.19, "lower_mark_eV": -6.9, "upper_mark_eV": -0.3}, "Ni 3d": {"electrons_per_atom": 8.9, "centre_eV": -2.24, "lower_mark_eV": -3.8, "upper_mark_eV": -0.8}, "Cu 3d": {"electrons_per_atom": 9.7, "centre_eV": -4.06, "lower_mark_eV": -5.1, "upper_mark_eV": -2.5}, "Si 3p": {"electrons_per_atom": 3.3, "centre_eV": -3.86, "lower_mark_eV": -7.1, "upper_mark_eV": -0.9}}, "states_at_the_fermi_level_per_eV_per_atom": 0.36, "mean_states_per_eV_per_atom_in_ranges_from_the_fermi_level": {"−1.5 to 0 eV": 0.62, "−0.3 to 0 eV": 0.42, "0 to 0.3 eV": 0.33, "0 to 1.5 eV": 0.26}, "shares_at_the_fermi_level_percent": {"Sc 3d": 30, "Si 3p": 26, "Ni 3d": 24, "Cu 3d": 6, "the rest": 12}, "states_at_the_fermi_level_per_eV_per_atom_of_its_element": {"Sc 3d": 0.55, "Ni 3d": 0.44, "Cu 3d": 0.12, "Si 3p": 0.24}}, "structure": {"cell": {"a": 3.789, "c": 9.799}, "sites": [["Sc", "2a", 0, 0, 0], ["Ni", "2c", 0, 0.5, 0.25], ["Cu", "2d", 0, 0.5, 0.75], ["Si", "4e", 0, 0, 0.3829]], "relaxed_in": "r²SCAN", "starting_structure": "a calculated one from the Alexandria database"}, "ground_state": {"method": "r²SCAN", "program": "our DFT code", "energy_above_hull_meV_per_atom": 3, "magnetic_order": "none"}, "notes_on_the_results": {"notes": ["Within 1.5 eV of the Fermi level the density of states, per eV and atom and averaged over about 0.1 eV, is highest (0.76) at −0.65 eV. Within 1.5 eV of the Fermi level it is lowest (0.13) at +1.45 eV."]}, "run_times": {"this_property": ["Our DFT code, r²SCAN single point with density of states (5 atoms, 10×10×10 k-mesh, 19×19×19 k-mesh for the density of states): 56 s on 4 vCPUs (AMD EPYC)."]}}